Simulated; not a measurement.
{"formula": "Zn4V2O9", "space_group": "P2_1", "property": "point defect", "of": {"defect": "Cl on O's site", "site": ["O", "2a", 0.0115, 0.1824, 0.0794]}, "method": {"name": "r²SCAN supercell at one k-point, searched from several starting structures in PBEsol, relaxed in VASP, given its energies by single points in our DFT code, corrected for its size, and set against HSE06's band edges", "program": "VASP 6.6.1 for the supercells' structures, with our DFT code for their energies, our DFT code for the band edges and the permittivity, and pydefect 0.10.1 for the correction", "known_error": "Twenty donors' levels were 0.15 eV from measured ones on average, but the seven deeper than 0.1 eV were 0.4 off and the worst 1.4; formation energies were 0.5 eV off for Schottky and Frenkel pairs, nearly all in halides, and a like calculation of neutral oxygen vacancies was 0.8 eV off. All those tests but the oxygen vacancies' had VASP's energies for the supercells, and not our DFT code's. The cells weren't relaxed again in our DFT code, which would usually change the energies only slightly. A capture's relaxation and emission peak are more sensitive to that."}, "notes": ["Only the nearest neighbours are listed, so longer bonds may be left out. In such a compound of V, HSE06's gap may be too wide as well as too narrow, and the levels' depths err with it. The edges' error also passes into the formation energies of charged states, and of those with a shallow or localised carrier.", "The remaining notes are on the crystal's structure and ground state.", "In our tests on thirteen oxides of pentavalent V, the gap in r²SCAN was from 13% narrower than the measured one to 30% wider, and more often wider."], "caution": "Some of these results are doubtful; see the notes after them.", "structure": {"cell": {"a": 9.668, "b": 8.135, "c": 10.326, "beta": 117.27}, "sites": [["Zn", "2a", 0.0635, 0, 0.2366], ["Zn", "2a", 0.0664, 0.3882, 0.2273], ["Zn", "2a", 0.1936, 0.7517, 0.0823], ["Zn", "2a", 0.2518, 0.0068, 0.7402], ["Zn", "2a", 0.2607, 0.3816, 0.7376], ["Zn", "2a", 0.285, 0.7031, 0.3885], ["Zn", "2a", 0.3976, 0.4536, 0.2069], ["Zn", "2a", 0.4403, 0.0301, 0.2824], ["V", "2a", 0.0425, 0.7037, 0.5565], ["V", "2a", 0.144, 0.1748, 0.0035], ["V", "2a", 0.3598, 0.1894, 0.5202], ["V", "2a", 0.4678, 0.6776, 0.9696], ["O", "2a", 0.0115, 0.1824, 0.0794], ["O", "2a", 0.0581, 0.878, 0.6616], ["O", "2a", 0.0796, 0.5307, 0.6683], ["O", "2a", 0.0716, 0.3144, 0.8707], ["O", "2a", 0.131, 0.1964, 0.6013], ["O", "2a", 0.1377, 0.9768, 0.9455], ["O", "2a", 0.1848, 0.718, 0.5096], ["O", "2a", 0.1863, 0.1892, 0.3658], ["O", "2a", 0.2214, 0.5411, 0.2342], ["O", "2a", 0.2591, 0.8911, 0.2555], ["O", "2a", 0.3205, 0.2277, 0.1486], ["O", "2a", 0.3456, 0.195, 0.8852], ["O", "2a", 0.3461, 0.6294, 0.0454], ["O", "2a", 0.3825, 0.3713, 0.6076], ["O", "2a", 0.3972, 0.0253, 0.6404], ["O", "2a", 0.4154, 0.8555, 0.878], ["O", "2a", 0.4482, 0.5263, 0.8454], ["O", "2a", 0.4987, 0.1765, 0.4597]], "relaxed_in": "r²SCAN", "starting_structure": "a measured one from the Crystallography Open Database"}, "values": {"host_band_gap_eV": 3.99, "stable_charges": [1, 0], "further_charges_may_be_stable": true, "transition_levels": [{"charges": "+1/0", "above_valence_band_eV": 2.95, "below_conduction_band_eV": 1.04}], "formation_energy_with_fermi_level_at_valence_band_top_eV": {"+1": -1.34, "0": 1.6}, "formation_energy_with_fermi_level_in_mid_gap_eV": 0.65, "growth_for_these_energies": {"favours_the_defect": "most", "chemical_potentials_from_elements_at_0_K_eV": {"Cl": -1.58, "O": -2.28}, "in_equilibrium_with": ["the phases into which the crystal would decompose, in its place", "solid ZnO from the Materials Project", "solid ZnCl₂ from the Materials Project", "solid V₅O₉"]}, "unpaired_electrons": {"+1": 0, "0": 1}, "capture_of_a_carrier": {"charge_before": 0, "captures": "hole", "zero_phonon_line_eV": 2.95, "relaxation_energy_eV": 0.94, "mean_phonon_energy_meV": 73, "huang_rhys_factor": 12.9, "classical_barrier_to_nonradiative_capture_eV": 1.07, "emission_peak_if_radiative_eV": 2.01, "emission_width_at_300_K_eV": 0.65}}, "ground_state": {"method": "r²SCAN", "program": "our DFT code", "energy_above_hull_meV_per_atom": 8, "magnetic_order": "none"}, "notes_on_the_results": {"notes": ["Charges from +1 to −1 were calculated, in a supercell of 120 atoms whose images lie 10.4 Å apart. There, at one mean-value k-point, away from Γ, VASP relaxed ten defect structures with PBEsol, and then, with r²SCAN, the best at each charge that the defect held. A relaxation stops, often at its first step in the second functional, once it is predicted to gain under 4 meV more in the first or 8 meV in the second, and that gain is counted. One that runs out of steps may have up to 50 meV left. The size correction (after Kumagai and Oba) uses a static permittivity of 10.6 to 14.1 by axis. Of three sites it is on the one that is lowest at a charge of +1, by 0.11 and 0.50 eV in PBEsol. Its other charges were started only there, and on another site its levels may differ. Of the 18 sites that O has, only three were calculated.", "Aligned by the mean electrostatic potential, HSE06's valence-band top lies 0.80 eV below r²SCAN's, and its conduction-band bottom 0.51 eV above r²SCAN's, whose gap is 2.68 eV with the supercell's settings. Unless it is said below, a deep level stays put while those edges move, so its depth changes by that edge's shift.", "The formation energies and levels are from single points in our DFT code with r²SCAN, at the same k-point, on the structures that VASP relaxed: the perfect cell's and the defect's at charges of +1 and 0. The elements' energies are our DFT code's too, as the chemical potentials are. The structures, the spins, the orbitals that decide which states count and the relaxation that follows a capture are VASP's. So are r²SCAN's own gap and band edges above, and the energy by which the perfect crystal traps a carrier, which therefore compares only roughly with the energies here.", "At a charge of +1, it has 3 Zn at 2.27 to 2.45 Å, 1 V at 2.58 Å and 1 O at 2.75 Å, where O had 1 V at 1.78 Å, 3 Zn at 2.00 to 2.16 Å and 1 O at 2.65 Å, and one V atom has moved 0.7 Å away from the defect's site. At a charge of 0, with one unpaired electron and 85% of the atoms' spin on one V, it has 3 Zn at 2.26 to 2.47 Å and 1 V at 2.49 Å, where O had 1 V at 1.78 Å and 3 Zn at 2.00 to 2.16 Å, and lies 0.3 Å off the site.", "These energies put the crystal 8 meV per atom above its competing phases of other formulas, which is within the functional's error, so it is taken as level with them, which narrows the chemical potentials' range or fixes them.", "At a charge of 0 the defect can capture a hole from the valence-band top, which frees 2.95 eV. The atoms then move, by 2.5 amu^½ Å in mass-weighted distance, and give 0.94 eV to phonons, so the emission peaks at 2.01 eV. Of that relaxation, 0.25 eV is the correction for the cell's size, mostly for the ions' polarisation beyond it. The motion and its forces are only those within the cell. By the forces that set off that motion, the phonons' mean energy is 73 meV, and so the Huang–Rhys factor is 13. That makes the band 0.61 eV wide at half its height in the cold, and 0.65 eV at 300 K. The two states' parabolas cross 1.1 eV up, which is the classical barrier to capture without light. Any error in HSE06's gap passes into these energies. Stiff modes rule the phonons' mean energy, so the Huang–Rhys factor is a lower bound. The hole is taken from its band's edge, though by this method it first traps itself in this crystal, by 0.64 eV, which would lower the zero-phonon line by as much. In our tests in GaN, this method's emission peaks were 0.15 to 0.9 eV too low.", "At a charge of −1 the extra electrons spread widely from each of the search's usual starting structures that settled in PBEsol, whose conduction band lies too low. So four distorted starting structures were relaxed again at a k-point where that band lies 0.06 eV higher. None gave a settled structure with those electrons localised in the gap. A DX centre isn't ruled out.", "Cl₂ and O₂ are taken as no richer than at 1000 K and 1 bar, and all else is at 0 K. With the Fermi level less than 1.34 eV above the valence-band top its energy is below zero, so it would form until it had pushed the Fermi level back."]}, "run_times": {"this_property": ["Our DFT code, r²SCAN single point, 4 runs: from 44 s (120 atoms, 1 k-point, charged cell) to 5.1 min (120 atoms, 1 k-point, spin-polarised) on 4 vCPUs (Intel Xeon), summing to 8.0 min.", "Our DFT code, HSE06 single point with band energies (60 atoms, 20 k-points, bands at 2 k-points): 34 min on 32 vCPUs (AMD EPYC).", "Our DFT code, r²SCAN single point with band energies (60 atoms, 30 k-points, bands at 4 k-points): 80 s on 4 vCPUs (AMD EPYC 9R45).", "Our DFT code, r²SCAN DFPT Γ-point phonons, permittivity and Born charges with their ground state (60 atoms, 24 k-points, further k-points of its own for the field's response): 14 min on 16 vCPUs (AMD EPYC).", "pydefect, finite-size charge corrections, 11 runs: 2 to 3 s each on 4 vCPUs (AMD EPYC), summing to 32 s.", "Its runs, timed or not, include those on the perfect crystal, and any on an element, but not those behind its hull of competing phases."]}}